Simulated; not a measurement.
{"title": "Selective deposition: the packing of a layer of phenol on methylated amorphous SiO₂ (a model of SiOCH), with 2.8 Si–CH₃ and 1.4 OH per nm²", "series": [{"series": "Selective deposition: a layer of phenol on each surface", "what_changes": "the surface"}, {"series": "Selective deposition: a layer of each inhibitor on methylated amorphous SiO₂ (a model of SiOCH), with 2.8 Si–CH₃ and 1.4 OH per nm²", "what_changes": "the inhibitor"}], "layer": "a layer of C₆H₅O and H from phenol, held by O–Si bonds, in which each molecule has opened one of the face's own bonds", "equation": "phenol → C₆H₅O* + H*", "notation": "A star marks what is bound to the surface. The bonds to the face that are named or listed are only those of each molecule's largest fragment.", "method": {"slab": "The slab was cut from a glass that the learned potential PET-MAD-S 1.6 quenched from the melt, and that r²SCAN+rVV10 relaxed to zero stress. Its lower part is held, and the cut bonds there are capped with H or OH. That potential chose which silanols to condense, and CH₃ then took the place of four of the six OH that were left. One OH lies in the open, and the other is sheltered, on a Si that also bears a CH₃. r²SCAN+rVV10 relaxed that, and found none of a learned potential's annealed forms lower. For this record DFT relaxed all but the 34 held atoms of the slab's 109 (Si₂₉C₄H₂₀O₅₆), in a periodic cell of 12.05 by 12.04 Å at 91° (1.45 nm²) that is 30 Å high.", "dft": "Plane-wave PAW DFT, with a cutoff of 540 eV (around which the plane waves fade out), the Γ point alone, Gaussian smearing of 0.01 eV and a dipole correction. Each gas is one molecule in a box, at the same cutoff. Structures were converged on r²SCAN+rVV10's own forces, nearly always to 0.04 eV/Å, and to 0.1 unless a doubt says otherwise, by our optimiser, in which a learned potential only chooses the next point. Each energy is then a single point with a search for lower electronic states, magnetic ones included. The values in HSE06-D3(BJ), optB88-vdW, rev-vdW-DF2 and ωB97M-V are such single points on r²SCAN+rVV10's structures, and not those methods' own minima or saddles.", "form": "Its form is the product of a first reaction on the clean face: scission of its O–H bond. Our rule on r²SCAN+rVV10's rates picked it as the likeliest to last, of the forms that were calculated. Each molecule adds across a bond of the face's, which opens. The first takes the best of those, which may be a strained one.", "search": "Molecules were added one at a time, from 404 starts in all, which the potential PET-MAD (PET-MAD-S 1.6, learned from r²SCAN without spin), with D3(BJ) added, relaxed and ranked. In that search each took the lowest site that was left, and the earlier ones kept theirs, though DFT may have preferred other sites at each coverage. The best were also annealed from 450 K with a second learned potential. At each listed coverage DFT took a few steps from the best few of each search, and relaxed the lowest. A lower packing may exist.", "lower_forms": "In r²SCAN+rVV10, a start from the packing of an inhibitor with other tails found the cell with 1 molecule 0.55 eV lower, the cell with 2 molecules 0.56 eV lower, the cell with 3 molecules 0.41 eV lower, the cell with 4 molecules 0.54 eV lower and the cell with 5 molecules 0.19 eV lower. DFT relaxed each such form, in which molecules or protons have moved, and perhaps some of the face's own atoms and bonds. The energies below are the lowest forms', but the structures, their other properties and the run times are the first search's. The energy of taking one molecule from the full layer, or of filling its hole, doesn't use that other inhibitor's packing."}, "known_errors": ["This method's transition states missed our check against measurements: r²SCAN+rVV10 put 18 of 19, mostly of small molecules on silicon and metals, lower against the gas than experiments do, and was off by 0.38 eV on average (76% of their mean size, or 3.7 decades in a rate at 250 °C), and rev-vdW-DF2 by 0.30 eV (59%). A second check judged r²SCAN+rVV10's mean errors by pass marks that we fixed beforehand. Its measurements are mostly of small molecules, and its desorptions mostly of weakly bound ones, near 200 K. The 55 free-energy barriers to desorption from metals were 22% off, mostly too high, which passes, but is no better than guessing one value for all (rev-vdW-DF2 was 30% off, mostly too low, and misses). Without Au and Ag r²SCAN+rVV10's error is 32%, which would miss. The 31 on bare oxides and graphite were 18% off, which passes (rev-vdW-DF2 was 29% off, and misses). The 20 prefactors of desorption were 1.5 decades off, mostly too high, which only just passes, but is no better than guessing one value for all. The 16 free-energy barriers to a first reaction on metals were 26% off, mostly too low, which misses (rev-vdW-DF2 was 26% off, mostly too low, and misses). The 14 free-energy barriers to a layer's decomposition on metals were 51% off, mostly too high, which misses, and is no better than guessing one value for all (rev-vdW-DF2 was 50% off, and misses). The worst was four times too high, in a perfect layer that left its fragments no free site, and 3 more layers gave no value. The 10 chances that a precursor reacts at a collision were 4.2 decades off, too high in 8, which misses, and is no better than guessing one value for all (rev-vdW-DF2 was 4.0 decades off, too high in 8, and misses). About half of those references are our estimates from the dose that saturates a face, whereas the calculation is for its best site. The 12 chances that H₂ or CH₄ reacts at a collision with a metal were 1.6 decades off, too high in 12, which passes (rev-vdW-DF2 was 1.0 decades off, too high in 10, and passes). The 43 full layers' densities were 27% off, which misses. On metals the outcome was right for 42 of 43 molecules that react on heating, and 18 of 27 that leave whole, which misses. Another 5 of its slowest cases hadn't ended. No rate was checked for a precursor of Mo, Ru or Hf, on a native oxide, or for any precursor on a layer.", "Of 30 random early layers that were searched again, twice as hard and from another seed, 28 (nine on conductors) were compared in r²SCAN+rVV10, as the other two had since been given another form. The full layer's count changed in 10 (36%), by one molecule in seven and by two in three, so its density is rough. At the same coverage the mean energy of adding moved by 0.05 eV on average (4% of its mean size), either way. The first molecule's moved by over 0.1 eV in five, and by 0.69 eV (32%) at most.", "This is one patch of 1.5 nm² of one glass, whose sites differ from each other and from other patches'. It has strained small rings, and hollows about 5 Å deep. Its methyls are all on top, where a real low-k film also has them inside, and often pores.", "Every molecule takes one form, that of the first on the clean face, and counts only if it lies about as close to the face as that. Later reactions, such as further bonds to the face or cross-links, are left out, as are the barriers to adding each molecule. The cell holds a whole number of molecules, so the density comes in steps of 0.69 per nm². A real layer has disorder and gaps that so small a cell can't show.", "Energies are electronic ones, extrapolated to no smearing, with no zero-point, thermal or entropy terms and no spin–orbit coupling. They hold for this slab and coverage, and the slab's size wasn't varied for this case.", "These are calculated steps on ideal slabs, and no forecast of whether or where a film grows, even where the methods agree. A rule that we built on such steps called 22 of 50 published cases of selective deposition rightly (44%), where always saying “no selectivity” gets 25.", "The SiOCH slab may not be in its lowest form. "], "doubts": ["Some of these results are doubtful; see the notes after them."], "coverages": {"about": "An energy of adding is the equation's, for each molecule that was added since the row before, and is negative where that is favourable. Heights are those of each molecule's top atom above the clean face's four highest heavy atoms. The hidden share and the widest opening (a circle's diameter) are of the molecules' van der Waals spheres, seen from straight above. The spacing is the mean distance to the nearest molecule's foot. Charges are Bader's, for each molecule's largest fragment. All but the energies are r²SCAN+rVV10's.", "in_order": [{"molecules": 0, "per_nm2": 0.0, "protons_on_the_face": {"O–H": 2}, "dipole_e_Å": -0.13, "levels_from_the_vacuum_eV": {"highest_filled": -7.73, "lowest_empty": -1.43}}, {"molecules": 1, "per_nm2": 0.7, "energy_of_adding_eV": {"r²SCAN+rVV10": -1.46, "rev-vdW-DF2": -1.36, "optB88-vdW": -1.57, "HSE06-D3(BJ)": -1.5, "ωB97M-V": -1.49}, "bonds_to_the_face": {"O–Si": {"for_each_molecule": 1.0, "mean_Å": 1.63}}, "heights_Å": [3.1], "spacing_Å": 12.0, "hidden_share": 0.18, "widest_opening_Å": 9.3, "charge_e": -0.83, "protons_on_the_face": {"O–H": 2}, "dipole_e_Å": 0.2, "levels_from_the_vacuum_eV": {"highest_filled": -6.07, "lowest_empty": -1.19}}, {"molecules": 2, "per_nm2": 1.4, "bonds_to_the_face": {"O–Si": {"for_each_molecule": 1.0, "mean_Å": 1.65}}, "hydrogen_bonds": {"the face's O–H to its O": {"for_each_molecule": 0.5, "mean_Å": 1.9}}, "heights_Å": [2.5, 3.4], "spacing_Å": 2.4, "hidden_share": 0.44, "widest_opening_Å": 5.7, "charge_e": -0.83, "protons_on_the_face": {"O–H": 4}, "dipole_e_Å": 0.05, "levels_from_the_vacuum_eV": {"highest_filled": -5.86, "lowest_empty": -1.23}}, {"molecules": 3, "per_nm2": 2.1, "bonds_to_the_face": {"O–Si": {"for_each_molecule": 1.0, "mean_Å": 1.65}}, "hydrogen_bonds": {"the face's O–H to its O": {"for_each_molecule": 0.3, "mean_Å": 1.78}}, "heights_Å": [2.0, 3.8, 4.7], "spacing_Å": 3.7, "hidden_share": 0.58, "widest_opening_Å": 5.2, "charge_e": -0.83, "protons_on_the_face": {"O–H": 5}, "dipole_e_Å": 0.0, "levels_from_the_vacuum_eV": {"highest_filled": -5.89, "lowest_empty": -1.31}}, {"molecules": 4, "per_nm2": 2.8, "bonds_to_the_face": {"O–Si": {"for_each_molecule": 1.0, "mean_Å": 1.64}}, "heights_Å": [1.9, 3.3, 3.8, 6.6], "spacing_Å": 3.9, "hidden_share": 0.73, "widest_opening_Å": 3.4, "charge_e": -0.83, "protons_on_the_face": {"O–H": 6}, "dipole_e_Å": -0.12, "levels_from_the_vacuum_eV": {"highest_filled": -5.81, "lowest_empty": -1.65}}, {"molecules": 5, "per_nm2": 3.4, "is": "the full layer", "bonds_to_the_face": {"O–Si": {"for_each_molecule": 1.0, "mean_Å": 1.64}}, "heights_Å": [1.7, 2.4, 4.0, 4.8, 7.1], "spacing_Å": 3.9, "hidden_share": 0.9, "widest_opening_Å": 1.4, "charge_e": -0.83, "protons_on_the_face": {"O–H": 7}, "dipole_e_Å": -0.12, "levels_from_the_vacuum_eV": {"highest_filled": -5.81, "lowest_empty": -1.61}}]}, "full_layer": {"criterion": "By our own criterion the layer is full once further molecules would each gain over 1.1 eV less than the first, on average. That includes 0.6 eV, as its first molecule lies deeper than in the separate calculation on the clean face. The rest is the least limit that we use.", "molecules": 5, "per_nm2": 3.4, "beyond": "The search saw no open site left of the sort that this form needs.", "count_by_each_method_among_the_listed_coverages": {"r²SCAN+rVV10": 5, "rev-vdW-DF2": 5, "optB88-vdW": 5, "HSE06-D3(BJ)": 5, "ωB97M-V": 5}}, "values": [{"quantity": "the energy of adding the first molecule", "eV": {"r²SCAN+rVV10": -1.46, "rev-vdW-DF2": -1.36, "optB88-vdW": -1.57, "HSE06-D3(BJ)": -1.5, "ωB97M-V": -1.49}, "agreement": "The slab's 5 methods with dispersion agree on the sign, and span 0.21 eV, or 14% of r²SCAN+rVV10's value."}, {"quantity": "the mean energy of adding a molecule, up to the full layer", "eV": {"r²SCAN+rVV10": -0.84, "rev-vdW-DF2": -0.77, "optB88-vdW": -0.98, "HSE06-D3(BJ)": -0.86, "ωB97M-V": -0.89}, "agreement": "The slab's 5 methods with dispersion agree on the sign, and span 0.21 eV, or 25% of r²SCAN+rVV10's value."}], "structure": {"about": "The full layer as r²SCAN+rVV10 relaxed it, in Å, without the hydrogens on carbon. The vacuum lies along +z.", "cell_in_the_plane": [[12.05, 0.0], [-0.18, 12.04]], "molecules": ["O 8.65 0.94 18.03; C 7.58 0.61 18.80; C 6.81 1.56 19.48; C 5.72 1.14 20.22; C 5.38 -0.21 20.30; C 6.15 -1.15 19.63; C 7.25 -0.74 18.88; H 6.13 3.50 13.45", "O 4.99 13.32 14.04; C 4.81 14.41 14.82; C 4.13 15.48 14.23; C 3.99 16.69 14.91; C 4.53 16.83 16.19; C 5.18 15.75 16.78; C 5.33 14.54 16.10; H 8.23 4.15 16.91", "O 12.37 2.35 15.18; C 13.01 1.47 16.03; C 14.18 1.89 16.64; C 14.85 1.03 17.51; C 14.35 -0.24 17.77; C 13.18 -0.65 17.15; C 12.50 0.19 16.28; H 10.23 -0.26 13.80", "O 8.11 7.22 17.75; C 6.76 7.40 17.92; C 6.16 6.73 18.99; C 4.81 6.93 19.25; C 4.06 7.79 18.46; C 4.67 8.46 17.40; C 6.02 8.27 17.13; H 7.66 5.04 12.96", "O 12.30 7.96 18.44; C 11.88 7.52 19.68; C 10.62 7.90 20.15; C 10.21 7.47 21.40; C 11.04 6.68 22.19; C 12.29 6.31 21.71; C 12.72 6.73 20.45; H 9.88 4.62 15.03"], "atoms_of_the_face_that_they_are_bonded_to": "O 8.05 5.94 13.06; O 7.05 3.51 13.11; O 10.43 10.90 13.95; Si 5.68 11.83 14.21; Si 10.80 2.57 14.86; Si 9.03 6.96 16.42; Si 9.41 2.33 17.61; O 8.40 3.59 17.68; Si 12.05 7.10 17.06; O 10.60 4.15 14.56"}, "notes_on_the_results": {"doubts": ["By r²SCAN+rVV10 this form wouldn't be taken up in 100 s at 100 Pa and then stay for a second, between 100 and 300 °C, so the layer may not form.", "Its first molecule's energy is -1.46 eV in r²SCAN+rVV10, where the separate calculation of its reactions on the clean face gave -0.87, at another site or in another pose or cell.", "The layer with a hole lies 1.6 eV above the best packing of as many molecules, and one of its face's atoms is 5.0 Å from its place on the clean face. So the hole may be more reactive than a site that was never filled."]}, "run_times": ["search for a layer's packing with the learned potential PET-MAD and D3(BJ), 6 runs (122 to 187 atoms): 2 to 769 s each on 32 vCPUs (Intel Xeon).", "r²SCAN+rVV10 relaxation, with the learned potential PET-MAD choosing the steps, 3 runs (109 to 161 atoms): 17 to 1,395 s each on 16 vCPUs (AMD EPYC, Intel Xeon).", "r²SCAN+rVV10 single point, with a search for lower electronic states, 8 runs (109 to 174 atoms): 57 to 608 s each on 16 vCPUs (AMD EPYC, Intel Xeon).", "anneals by molecular dynamics, and relaxations with a learned potential, and not DFT, 5 runs (122 to 174 atoms): 64 to 129 s each on one shared H100.", "r²SCAN+rVV10 start of a relaxation, with the learned potential PET-MAD choosing the steps, 25 runs (122 to 174 atoms): 44 to 241 s each on 16 vCPUs (AMD EPYC, Intel Xeon).", "r²SCAN+rVV10 relaxation of a molecule in the DFT code, with the learned potential PET-MAD choosing the steps (13 atoms): 48 s on 8 vCPUs (AMD EPYC).", "r²SCAN+rVV10 single point of a molecule in the DFT code, with a search for lower electronic states (13 atoms): 70 s on 8 vCPUs (AMD EPYC).", "search for a layer's weakest molecule with the learned potential PET-MAD and D3(BJ) (174 atoms): 178 s on 16 vCPUs (AMD EPYC).", "rev-vdW-DF2 single point, with a search for lower electronic states, 7 runs (109 to 174 atoms): 33 to 189 s each on 16 vCPUs (AMD EPYC, Intel Xeon).", "optB88-vdW single point, with a search for lower electronic states, 7 runs (109 to 174 atoms): 44 to 146 s each on 16 vCPUs (AMD EPYC, Intel Xeon).", "HSE06-D3(BJ) single point, with a search for lower electronic states (109 atoms): 12 s on one H200.", "ωB97M-V single point, with a search for lower electronic states (109 atoms): 24 s on one H200.", "HSE06-D3(BJ) single point, with a search for lower electronic states, 6 runs (122 to 174 atoms): 211 to 716 s each on 16 vCPUs (AMD EPYC, Intel Xeon).", "ωB97M-V single point, with a search for lower electronic states, 6 runs (122 to 174 atoms): 533 to 1,126 s each on 16 vCPUs (AMD EPYC, Intel Xeon).", "rev-vdW-DF2 single point of a molecule in the DFT code, with a search for lower electronic states (13 atoms): 20 s on 8 vCPUs (AMD EPYC).", "optB88-vdW single point of a molecule in the DFT code, with a search for lower electronic states (13 atoms): 20 s on 8 vCPUs (AMD EPYC).", "HSE06-D3(BJ) single point of a molecule in the DFT code, with a search for lower electronic states (13 atoms): 59 s on 8 vCPUs (Intel Xeon).", "ωB97M-V single point of a molecule in the DFT code, with a search for lower electronic states (13 atoms): 156 s on 8 vCPUs (Intel Xeon)."]}